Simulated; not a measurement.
{"formula": "NbCoNi2", "space_group": "Amm2", "property": "relaxed structure and formation energy", "method": {"name": "r²SCAN", "program": "dft", "known_error": "On magnetic metals in our tests, it missed measured formation enthalpies by 0.08 eV per atom and volumes by 2% on average. Its competing phases and elements may have used any of our builds. Put on one zero, their energies agreed within 0.13 meV per atom in nine of ten, but about one magnetic run in fifty ended in another state."}, "notes": ["A learned potential took the relaxation's first steps, and DFT finished it. No distortion of lower symmetry was looked for, except any that an order of spins or orbitals brings, so the crystal may be unstable against one.", "The hull is built from a list of measured and predicted phases of these elements, in the same method. Most of those were relaxed by a learned potential and then loosely by DFT, which in a few left the potential's cell as it was.", "In our tests the cohesive energies of 22 transition metals missed by 0.4 eV per atom on average, and a compound carries its elements' errors in proportion.", "The states at the Fermi level are averaged over about 0.1 eV.", "A label such as Nb1 counts that element's sites, in the structure's order.", "The formation energy is relative to bcc Nb, ferromagnetic fcc Co (lower in r²SCAN than its usual form) and ferromagnetic fcc Ni.", "Our list of phases has no other structure of this formula, so none was compared.", "r²SCAN puts the magnetic metals Cr, Fe and Co too low in energy beside many of their compounds, so one that has been made can seem unstable, most of all where that element is among its competing phases. In our tests, the formation energies of CoSb, Co₂P, Zr₂Co, HfCo₂, FeGe, FeSi and Cr₃Si lay about 0.1 to 0.2 eV per atom above measured ones, but those of Pt's alloys with Cr or Fe (CrPt₃, FePt, FePt₃ and Fe₃Pt) lay about as far below.", "r²SCAN can give a metal moments that are too large, or that the real one lacks, and can choose the wrong order."], "values": {"formation_energy_eV_per_atom": -0.196, "energy_above_hull_meV_per_atom": 13, "cohesive_energy_eV_per_atom": 5.31, "band_gap_eV": 0.0, "states_at_fermi_level_per_eV_per_atom": 0.26, "unenhanced_sommerfeld_coefficient_mJ_per_K2_per_mol_of_atoms": 0.61, "density_g_per_cm3": 9.34, "volume_Å3_per_atom": 11.96, "magnetic_order": "antiferromagnetic", "kind_of_order_is_decided_in_this_method": true, "net_moment_μB_per_formula_unit": 0.0, "dimensions_of_bonding": 3, "is_polar": true, "nearest_neighbours_Å": {"Ni–Ni": 2.46, "Co–Co": 2.47, "Co–Ni": 2.47, "Nb–Co": 2.55, "Nb–Ni": 2.55}, "neighbours": {"Nb1": "4 Co (2 at 2.55 and 2 at 2.58 Å) and 8 Ni (6 at 2.59 and 2 at 2.61 Å) [anticuboctahedron]", "Nb2": "8 Ni at 2.55 to 2.60 Å and 4 Co at 2.59 Å [anticuboctahedron]", "Co": "2 Co at 2.47 and 2.72 Å, 6 Ni (1 at 2.47, 4 at 2.52 and 1 at 2.66 Å) and 4 Nb (1 at 2.55, 1 at 2.58 and 2 at 2.59 Å) [anticuboctahedron]", "Ni1": "4 Co (2 at 2.47 and 2 at 2.66 Å), 4 Ni at 2.53 Å and 4 Nb (2 at 2.59 and 2 at 2.60 Å) [anticuboctahedron]", "Ni2": "4 Ni (2 at 2.46 and 2 at 2.67 Å), 4 Co at 2.52 Å and 4 Nb (2 at 2.59 and 2 at 2.61 Å) [anticuboctahedron]", "Ni3": "6 Ni at 2.46 to 2.70 Å, 2 Co at 2.52 Å and 4 Nb (1 at 2.55, 1 at 2.58 and 2 at 2.59 Å) [anticuboctahedron]"}, "shortest_distances_of_other_pairs_Å": {"Nb–Nb": 3.57}, "lowest_mixture_of_other_formulas": [{"formula": "NbNi3", "space_group": "Pmmn", "share_of_atoms": 0.667, "formation_energy_eV_per_atom": -0.281, "structure_is_from": "the Materials Project"}, {"formula": "NbCo", "space_group": "Pm-3m", "share_of_atoms": 0.167, "formation_energy_eV_per_atom": -0.127, "structure_is_from": "the Materials Project"}, {"formula": "Co", "share_of_atoms": 0.167}], "energy_above_that_mixture_meV_per_atom": 13}, "structure": {"cell": {"a": 4.168, "b": 5.183, "c": 8.86}, "sites": [["Nb", "2a", 0, 0, 0], ["Nb", "2b", 0.5, 0, 0.3275], ["Co", "4d", 0, 0.2381, 0.7441], ["Ni", "2a", 0, 0, 0.5024], ["Ni", "2b", 0.5, 0, 0.8235], ["Ni", "4e", 0.5, 0.2392, 0.5835]], "relaxed_in": "r²SCAN", "before_relaxation": {"source": "a guess, made by putting other elements into another crystal's structure, and relaxing or resizing it with learned potentials", "space_group": "Amm2", "cell": {"a": 4.179, "b": 5.2, "c": 8.848}, "sites": [["Nb", "2a", 0, 0, 0], ["Nb", "2b", 0.5, 0, 0.3238], ["Co", "4d", 0, 0.2379, 0.7444], ["Ni", "2a", 0, 0, 0.5022], ["Ni", "2b", 0.5, 0, 0.8235], ["Ni", "4e", 0.5, 0.2358, 0.5812]]}}, "notes_on_the_results": {"notes": ["The relaxed crystal is itself among the listed phases, one built by analogy with a form of TaCoNi₂.", "It has no gap, as the valence and conduction bands overlap, by at least 0.67 eV."]}, "run_times": {"relaxation_and_ground_state": ["The learned potential PET-OMat, first guess at the structure, which DFT may not use (8 atoms): 9 s on 4 vCPUs (AMD EPYC).", "r²SCAN single point, 7 runs (8 atoms): from 16 s (504 k-points, light settings) to 46 s (504 k-points, spin-polarised, light settings) on 4 vCPUs (AMD EPYC), summing to 3.1 min.", "r²SCAN single point, 11 runs (spin-polarised): from 19 s (16 atoms, 256 k-points, light settings) to 77 s (32 atoms, 128 k-points, light settings) on 16 vCPUs (AMD EPYC), summing to 7.2 min.", "r²SCAN relaxation, 6 runs (spin-polarised): from 24 s to 42 s (both of those: 8 atoms, 360 k-points, 5 steps) on 16 vCPUs (AMD EPYC), summing to 3.2 min.", "r²SCAN single point with band energies, 7 runs (8 atoms, 960 k-points, spin-polarised): from 43 s (bands at 39 k-points) to 69 s (bands at 544 k-points) on 16 vCPUs (AMD EPYC), summing to 6.8 min.", "Together these used 4.8 vCPU-hours."]}}